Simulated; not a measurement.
{"formula": "FeAs2", "space_group": "Pnnm", "property": "point defect", "of": {"defect": "As vacancy"}, "method": {"name": "DD-RSH-CAM supercell at one k-point, with the atoms held where r²SCAN left them after a search in PBEsol, and corrected for its size", "program": "VASP 6.6.1, with our DFT code for the band gap and the permittivities, and pydefect 0.10.1 for the correction"}, "notes": ["Charges from +3 to −1 were calculated, in a supercell of 48 atoms whose images lie 9.8 Å apart. There, at one mean-value k-point, away from Γ, VASP relaxed 18 defect structures with PBEsol, and then, with r²SCAN, the best at each charge that the defect held. A relaxation stops, often at its first step in the second functional, once it is predicted to gain under 4 meV more in the first or 8 meV in the second, and that gain is counted. One that runs out of steps may have up to 50 meV left. The size correction (after Kumagai and Oba) uses a static permittivity of 31 to 42 by axis.", "VASP then ran DD-RSH-CAM on four of the defect's structures and on the perfect cell, with the atoms held. Those are the states that were stable in r²SCAN or might become so, and the hybrid hasn't tested any other charge. The valence-band top is the perfect cell's highest level, moved by r²SCAN's step from its k-point to the true top, and the gap of 1.6 eV is DD-RSH-CAM's by our DFT code. DD-RSH-CAM's share of exact exchange falls from 100% at short range to 5% at long range, which is the inverse of the crystal's electronic permittivity, and is half way between at 0.3 Å. Where a band edge is made of d levels whose shell isn't full, DD-RSH-CAM's gap can be far too wide: by 1 to 3 eV in the monoxides from MnO to NiO (Liu et al., 2020, J. Phys.: Condens. Matter 32, 015502). In our tests it is 0.7 eV too wide in TiO₂, whose shell is empty, and in LiCoO₂, whose cobalt has no moment, it is 6.5 eV where HSE06 gives 4.2."], "caution": "Some of these results are doubtful; see the notes after them.", "values": {}, "structure": {"cell": {"a": 5.25, "b": 5.966, "c": 2.873}, "sites": [["Fe", "2a", 0, 0, 0], ["As", "4g", 0.1787, 0.363, 0]], "relaxed_in": "r²SCAN", "starting_structure": "a measured one from the Crystallography Open Database"}, "ground_state": {"method": "r²SCAN", "program": "our DFT code", "energy_above_hull_meV_per_atom": 0, "magnetic_order": "none"}, "notes_on_the_results": {"notes": ["Its levels in DD-RSH-CAM aren't settled, since not every run finished soundly.", "Counting from the valence-band top, the study from r²SCAN's energies, in HSE06's gap of 1.3 eV, has (+2/+1) at 0.51 eV; (+1/−1) at 0.90 eV. That puts (+2/+1) 0.80 eV and (+1/−1) 0.40 eV below HSE06's conduction-band bottom.", "These further numbers aren't settled. By DD-RSH-CAM's own states, at +2, +1 and −1, (+2/+1) lies 0.62 eV below the conduction-band bottom. The energy of so spread an electron depends on the cell. At its one k-point, the perfect crystal's lowest empty level lies 0.25 eV above the conduction-band bottom, and the electron gains up to 0.10 eV by exchange with itself.", "The remaining notes are on the crystal's structure and ground state.", "At its size, the gap in r²SCAN is typically 20 to 40% too narrow, by our tests, and can be under half the real one."], "on_the_method": {"known_error": "This sort of defect wasn't checked systematically, but donors' levels deeper than 0.1 eV were 0.4 eV from measured ones on average, and anion vacancies' 0.2 eV."}}, "run_times": {"this_property": ["Our DFT code, r²SCAN DFPT permittivity and Born charges with their ground state (6 atoms, 440 k-points, further k-points of its own for the field's response): 27 s on 16 vCPUs (AMD EPYC).", "Our DFT code, RPA@r²SCAN dielectric matrix at one q-point with its ground state (6 atoms, 4 k-points, 808 empty bands, 150 eV screening cutoff): 12 s on 4 vCPUs (AMD EPYC).", "Our DFT code, DD-RSH-CAM single point (6 atoms, 250 k-points): 65 s on 16 vCPUs (AMD EPYC).", "Our DFT code, DD-RSH-CAM's screened stand-in single point with band energies (6 atoms, 250 k-points, bands at 5 k-points): 91 s on 16 vCPUs (Intel Xeon).", "Our DFT code, r²SCAN single point (6 atoms, 108 k-points): 5 s on 4 vCPUs (AMD EPYC).", "Our DFT code, HSE06 single point with band energies (6 atoms, 250 k-points, bands at 5 k-points): 1.9 min on 16 vCPUs (AMD EPYC).", "Our DFT code, r²SCAN single point with band energies (6 atoms, 250 k-points, bands at 4 k-points): 8 s on 4 vCPUs (AMD EPYC).", "Our DFT code, r²SCAN DFPT Γ-point phonons, permittivity and Born charges with their ground state (6 atoms, 440 k-points, further k-points of its own for the field's response): 33 s on 16 vCPUs (AMD EPYC).", "pydefect, finite-size charge corrections, 23 runs: 2 to 4 s each on 4 vCPUs, summing to 61 s.", "Its runs, timed or not, include those on the perfect crystal, and the semilocal search for the defect's structures."]}}